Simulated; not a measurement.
{"formula": "SrZrSb", "space_group": "P4/nmm", "property": "magnetic ground state among collinear orders", "method": {"name": "r²SCAN+rVV10", "program": "dft", "known_error": "On metals with no moment on V to Ni or in an f shell in our tests, it told rightly whether a magnet has a net moment or is an antiferromagnet in 4 of 7, gave moments to 7 of 18 that have no magnetic order, and made weak magnets' moments several times too large. Its competing phases and elements may have used any of our builds. Put on one zero, their energies agreed within 0.13 meV per atom in nine of ten, but about one magnetic run in fifty ended in another state."}, "notes": ["The moments are spins alone, and a site's is that within a sphere whose radius is about 0.4 of its atom's shortest bond.", "The values leave out spin–orbit coupling."], "caution": "Some of these results are doubtful; see the notes after them.", "structure": {"origin_choice": 2, "cell": {"a": 4.474, "c": 8.722}, "sites": [["Sr", "2c", 0.25, 0.25, 0.3446], ["Zr", "2a", 0.75, 0.25, 0], ["Sb", "2c", 0.25, 0.25, 0.7599]], "relaxed_in": "r²SCAN+rVV10", "starting_structure": "a calculated one from the Alexandria database"}, "values": {"magnetic_order": "antiferromagnetic", "kind_of_order_is_decided_in_this_method": false, "net_moment_μB_per_formula_unit": 0.0, "site_moments_μB": {"Zr": [0.12, -0.12]}, "list_of_orders": [{"order": "parallel spins", "energy_meV_per_magnetic_atom": -3.8}, {"order": "the ground state's order (spins opposed in half of the Zr–Zr pairs at 3.16 Å and none at 8.72 Å)", "energy_meV_per_magnetic_atom": -3.0}, {"order": "spins opposed in half of the Zr–Zr pairs at 3.16 Å and all at 8.72 Å", "energy_meV_per_magnetic_atom": -2.8}, {"order": "no moments", "energy_meV_per_magnetic_atom": 0}]}, "ground_state": {"method": "r²SCAN+rVV10", "program": "dft", "energy_above_hull_meV_per_atom": 87}, "notes_on_the_results": {"notes": ["By their coarse meshes of k-points, the list's energies can be several meV off.", "The magnetic order is undecided, since the lowest states are too close to rank with confidence. The values are for one of them. Spins are opposed in half of the Zr–Zr pairs at 3.16 Å and in half at 4.47 Å. The spins form (100) layers 2.2 Å apart, two up and two down. Only some starts reach its moments, and DFT often gives such a metal moments that the real one lacks, so this one's may not be real.", "This is the lowest state found from ten collinear starts. The list's distances and energies, per Zr, are from rougher runs with fewer k-points, on the structure relaxed from parallel spins. With the full k-points, and relaxed only where that promised a gain, this state lies 0.6 meV per Zr below the state without moments. Relaxing this order promised next to no gain, so its structure is the one to which the parallel start relaxed."]}}